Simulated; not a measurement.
{"formula": "CaCu3Co4O12", "space_group": "Im-3", "property": "vacancy", "of": {"defect": "Co vacancy", "charge": 0}, "method": {"name": "r²SCAN+U (U = 2.3 eV on Co) supercell, relaxed in a fixed cell", "program": "dft", "known_error": ""}, "notes": ["It is in a ferromagnetic supercell of 80 atoms that repeats every 10.0 Å.", "No start put an electron or a hole on a chosen atom, so a lower state in which one is trapped may have been missed.", "With a U, the energy of elemental Co has a shift that is fitted to measured formation enthalpies.", "In the compound the chemical potential of Co is at most its element's, and wherever it is lower, the vacancy costs less by as much.", "The remaining notes are on the crystal's structure and ground state.", "r²SCAN binds monovalent Cu in oxides too weakly against divalent Cu and the metal, by about 0.1 eV for each Cu atom in our test against measurement. So it makes Cu₂O unstable against CuO and Cu, though the real one is stable.", "r²SCAN+U can choose the wrong magnetic order, or give one to a crystal that really has none."], "caution": "The crystal's structure or ground state is in some doubt; see the notes after the results.", "values": {"formation_energy_with_its_atom_put_in_its_element_eV": 5.13, "the_same_with_no_atom_moved_eV": 6.33, "element_as": "Co's fitted energy", "change_of_net_moment_muB": 0.2}, "structure": {"cell": {"a": 7.089}, "sites": [["Ca", "2a", 0, 0, 0], ["Cu", "6b", 0, 0.5, 0.5], ["Co", "8c", 0.25, 0.25, 0.25], ["O", "24g", 0, 0.1751, 0.3095]], "relaxed_in": "r²SCAN+U (U = 2.3 eV on Co)", "starting_structure": "a calculated one from the Materials Project"}, "ground_state": {"method": "r²SCAN+U", "program": "dft", "energy_above_hull_meV_per_atom": 47, "magnetic_order": "ferromagnetic"}, "notes_on_the_results": {"notes": ["Relaxing moves the nearest atoms: 6 O by 0.12 Å outwards.", "A learned potential (PET-OMat) gave DFT its first guess, and found no other low minimum by pushing the atoms around this vacancy.", "The remaining notes are on the crystal's structure and ground state.", "One compound that might be among its lowest competing phases, Cu₅Co₁₉O₃₂ (structure by analogy, space group R3m, with 56 atoms in its primitive cell), went uncalculated, so the energy above the hull may be too low.", "In its magnetic order, a distortion strains the crystal by up to 0.2%, which is averaged out in the structure that is given.", "The ground state's Fermi level lies about 0.2 eV below a gap of about 0.5 eV, with 1 hole between them for every 20 atoms.", "The crystal comes out as a metal with its U, which suits insulators: a U favours moments, and an order of charges or orbitals that would open a gap can be missed."]}, "run_times": {"this_property": ["The learned potential PET-OMat, relaxations of a supercell with a vacancy (79 atoms, 1 defect position): 47 s on 16 vCPUs (AMD EPYC).", "r²SCAN+U relaxation in a fixed cell, 2 runs (3×3×3 k-mesh, spin-polarised, 5 steps): 5.0 min (80 atoms) and 7.1 min (79 atoms) on 16 vCPUs (AMD EPYC).", "r²SCAN+U single point, 4 runs (spin-polarised): from 50 s (20 atoms, 768 k-points) to 40 min (79 atoms, 192 k-points) on 16 vCPUs (AMD EPYC), summing to 52 min.", "r²SCAN+U single point (20 atoms, 108 k-points, spin-polarised): 28 s on 4 vCPUs (AMD EPYC).", "Together these used 17 vCPU-hours.", "Its runs, timed or not, include those on the perfect crystal, but not any shared ones behind its element's energy."]}}